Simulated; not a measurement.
{"formula": "Gd2USe5", "space_group": "Pnma", "property": "magnetic ground state among collinear orders", "method": {"name": "r²SCAN", "program": "dft", "known_error": "On compounds of Ce, Yb and the actinides in our tests, it told rightly whether a magnet has a net moment or is an antiferromagnet in 29 of 41, and gave moments to 30 of 43 that have no magnetic order. Its competing phases and elements may have used any of our builds. Put on one zero, their energies agreed within 0.13 meV per atom in nine of ten, but about one magnetic run in fifty ended in another state."}, "notes": ["The moments are spins alone, and a site's is that within a sphere whose radius is about 0.4 of its atom's shortest bond.", "A label such as Se4 counts that element's sites, in the structure's order.", "The values with spin–orbit coupling rest on a further run, with no atom moved and the spins started along c. All the others leave it out. A small change in an actinide's spin doesn't show that the coupling matters little.", "A partly filled 5f shell has several states in r²SCAN, and a calculation can end in one that is up to 0.1 eV per atom above the lowest, with another gap and another ranking of the magnetic orders.", "The moments on uranium are the spins alone, without the orbital moment, which opposes the spin and is usually as large or larger. The real moments on uranium, and their order, may be quite different, or they may vanish.", "r²SCAN puts the filled 5f levels of uranium too high and the empty ones too low, so the real gap may be much wider than r²SCAN's.", "The ground state's band edges weren't searched for again with spin–orbit coupling, so its gap with that may be too wide. The ground state's two gaps alone don't show whether spin–orbit coupling has inverted the bands.", "With spin–orbit coupling a gap in r²SCAN is usually too narrow, unless the bands are inverted, so it needn't be nearer the real one than the gap without."], "caution": "Some of these results are doubtful; see the notes after them.", "values": {"magnetic_order": "antiferromagnetic", "kind_of_order_is_decided_in_this_method": false, "net_moment_μB_per_formula_unit": 0.0, "site_moments_μB": {"Gd": [7.01, -7.01], "U": [1.95, -1.95], "Se4": [0.04, -0.04]}, "with_spin_orbit": {"sizes_of_spin_moments_μB": {"Gd": 6.98, "U": 1.82}}, "without_it_on_the_same_k_points": {"sizes_of_spin_moments_μB": {"Gd": 7.01, "U": 1.95}}}, "structure": {"cell": {"a": 12.313, "b": 8.353, "c": 7.807}, "sites": [["Gd", "8d", 0.1797, 0.0028, 0.0144], ["U", "4c", 0.4891, 0.25, 0.0791], ["Se", "4c", -0.0003, 0.25, 0.0385], ["Se", "4c", 0.2163, 0.25, 0.2971], ["Se", "4c", 0.3169, 0.25, 0.8255], ["Se", "8d", 0.1002, 0.0453, 0.6613]], "relaxed_in": "r²SCAN", "starting_structure": "a calculated one from the Materials Project"}, "ground_state": {"method": "r²SCAN", "program": "dft", "energy_above_hull_meV_per_atom": 8}, "notes_on_the_results": {"notes": ["By their coarse meshes of k-points, the list's energies can be several meV off.", "The magnetic order is undecided, since the lowest states are too close to rank with confidence. One of them has a net moment of 2.0 μB per formula unit, and the values are for another. U spins are parallel out to 4.36 Å, and opposed in all of the U–U pairs at 6.71 Å and in none at 7.79 Å. Gd spins are parallel out to 4.22 Å, and opposed in all of the Gd–Gd pairs at 4.27 Å and in all at 4.43 Å.", "This is the lowest state found from 49 collinear starts. The list's distances and energies, per Gd or U atom, are from rougher runs with fewer k-points, on the structure relaxed from parallel spins. With the full k-points, and relaxed only where that promised a gain, this state lies 1.7 meV per Gd or U atom below parallel spins. Relaxing this order promised next to no gain, so its structure is the one to which the parallel start relaxed. The gap depends on the order: in r²SCAN and on the same k-points, another state, with a net moment of 2.0 μB per formula unit, has a gap that is 0.07 eV narrower. In the rougher runs, an opposed order at −0.4 meV per Gd or U atom has a gap in r²SCAN that is 0.41 eV wider than parallel spins'. The list leaves out further states, from −0.8 up."]}}